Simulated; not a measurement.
{"formula": "Ca2ScNi9", "space_group": "R-3m", "property": "Bader charges", "method": {"name": "r²SCAN, with Bader's analysis of the density", "program": "our DFT code", "known_error": "In our tests on over 100 crystals, our DFT code's and VASP's mean charges of an element differed by 0.01 e in the median, and by about 0.3 e at most, in perchlorates, where our DFT code's match a calculation with all the electrons."}, "notes": ["Sites are numbered by element in the order of the structure's list, and are given only where an element's atoms differ by 0.05 e or more.", "A Bader charge is not an oxidation state: in a salt it's usually smaller, and in an alloy it also counts how the atoms share the space.", "Our own script averages the atoms' charges, and gives any maximum of the density on a bond between two like atoms of a non-metal or metalloid to those atoms.", "Electrons between the atoms, as in an electride, count as an atom's unless the density has a maximum there."], "caution": "The crystal's structure or ground state is in some doubt; see the notes after the results.", "values": {"mean_charges_e": {"Ca": 1.25, "Sc": 1.66, "Ni": -0.46}, "charges_of_unlike_sites_e": {"Ni1": -0.62, "Ni2": -0.36, "Ni3": -0.47}, "mean_basin_volumes_Å3": {"Ca": 12.1, "Sc": 11.2, "Ni": 14.3}}, "structure": {"cell": {"a": 4.849, "c": 24.235}, "sites": [["Ca", "6c", 0, 0, 0.14], ["Sc", "3a", 0, 0, 0], ["Ni", "3b", 0, 0, 0.5], ["Ni", "6c", 0, 0, 0.3328], ["Ni", "18h", 0.166, 0.834, 0.4127]], "relaxed_in": "r²SCAN", "starting_structure": "a calculated one from the Alexandria database"}, "ground_state": {"method": "r²SCAN", "program": "our DFT code", "energy_above_hull_meV_per_atom": 32, "magnetic_order": "ferromagnetic", "kind_of_order_is_decided_in_this_method": false}, "notes_on_the_results": {"notes": ["The remaining notes are on the crystal's structure and ground state.", "The magnetic order is undecided, since the lowest states are too close to rank with confidence. DFT often gives a metal weak moments that the real one lacks, so this one's may not be real."]}, "run_times": {"this_property": ["Our DFT code, r²SCAN single point with Bader charges (12 atoms, 578 k-points, spin-polarised): 31 s on 16 vCPUs (AMD EPYC)."]}}